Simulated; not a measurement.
{"formula": "CaY2S4", "space_group": "Pnma", "property": "point defect", "of": {"defect": "Zr on Y's site", "site": ["Y", "4c", 0.3541, 0.25, 0.2967]}, "method": {"name": "r²SCAN supercell at one k-point, searched from several starting structures in PBEsol, corrected for its size, and set against HSE06's band edges", "program": "VASP 6.6.1, with our DFT code for the band edges and the permittivity, and pydefect 0.10.1 for the correction"}, "notes": ["Charges from +1 to −1 were calculated, in a supercell of 84 atoms whose images lie 11.7 Å apart. There, at one mean-value k-point, away from Γ, VASP relaxed eleven defect structures with PBEsol, and then, with r²SCAN, the best at each charge that the defect held. A relaxation stops, often at its first step in the second functional, once it is predicted to gain under 4 meV more in the first or 8 meV in the second, and that gain is counted. One that runs out of steps may have up to 50 meV left. The size correction (after Kumagai and Oba) uses a static permittivity of 14.3 to 15.5 by axis. Of two sites it is on the one that is lowest at a charge of +1, by 0.06 eV in PBEsol. Its other charges were started only there, and on another site its levels may differ.", "The remaining notes are on the crystal's structure and ground state.", "The gap in r²SCAN is typically 20 to 30% too narrow, by our tests."], "caution": "Some of these results are doubtful; see the notes after them.", "values": {"host_band_gap_eV": 2.47, "stable_charges": [1, 0], "further_charges_may_be_stable": true, "transition_levels": [{"charges": "+1/0", "above_valence_band_eV": 2.1, "below_conduction_band_eV": 0.37, "kind": "electron localised at the defect"}], "formation_energy_with_fermi_level_at_valence_band_top_eV": {"+1": -1.69, "0": 0.41}, "formation_energy_with_fermi_level_in_mid_gap_eV": -0.46, "growth_for_these_energies": {"favours_the_defect": "most", "chemical_potentials_from_elements_at_0_K_eV": {"Zr": -1.82, "Y": -3.18}, "in_equilibrium_with": ["solid CaS from the Materials Project", "solid Zr₂S₃ (structure by analogy)"]}, "unpaired_electrons": {"+1": 0, "0": 1}, "capture_of_a_carrier": {"charge_before": 0, "captures": "hole", "zero_phonon_line_eV": 2.1, "relaxation_energy_eV": 0.39, "mean_phonon_energy_meV": 35, "huang_rhys_factor": 11.1, "classical_barrier_to_nonradiative_capture_eV": 1.9, "emission_peak_if_radiative_eV": 1.71, "emission_width_at_300_K_eV": 0.36}}, "structure": {"cell": {"a": 12.997, "b": 3.898, "c": 13.133}, "sites": [["Ca", "4c", 0.1298, 0.25, 0.0819], ["Y", "4c", 0.3541, 0.25, 0.2967], ["Y", "4c", 0.3917, 0.25, 0.9168], ["S", "4c", 0.0288, 0.25, 0.8824], ["S", "4c", 0.2442, 0.25, 0.4744], ["S", "4c", 0.2821, 0.25, 0.737], ["S", "4c", 0.4672, 0.25, 0.1173]], "relaxed_in": "r²SCAN", "starting_structure": "a calculated one from the Materials Project"}, "ground_state": {"method": "r²SCAN", "program": "our DFT code", "energy_above_hull_meV_per_atom": 0, "magnetic_order": "none"}, "notes_on_the_results": {"notes": ["Aligned by the mean electrostatic potential, HSE06's valence-band top lies 0.37 eV below r²SCAN's, and its conduction-band bottom 0.15 eV above r²SCAN's, whose gap is 1.94 eV with the supercell's settings. Unless it is said below, a deep level stays put while those edges move, so its depth changes by that edge's shift.", "At the level (+1/0) the electron is localised on a single Zr (one with 6 S neighbours). Its energy is taken from the orbital that it fills, in the distorted cell with that orbital empty, since r²SCAN would spread it out, and moves with the conduction-band bottom from r²SCAN to HSE06. It isn't known whether the defect can turn negative, since no starting structure put a second electron into the first one's distortion.", "At a charge of +1, it has 6 S at 2.56 to 2.68 Å, where Y had 6 S at 2.72 to 2.78 Å. At a charge of 0 the defect has the localised electron. 62% of its orbital is on one Zr, with 14% in all on two Y nearby. The Zr's 6 bonds to S, of 2.56 to 2.68 Å, lengthen by between 0.01 and 0.08 Å.", "At a charge of 0 the defect can capture a hole from the valence-band top, which frees 2.10 eV. The atoms then move, by 1.6 amu^½ Å in mass-weighted distance, and give 0.39 eV to phonons, so the emission peaks at 1.71 eV. Of that relaxation, 0.17 eV is the correction for the cell's size, mostly for the ions' polarisation beyond it. The motion and its forces are only those within the cell. By the forces that set off that motion, the phonons' mean energy is 35 meV, and so the Huang–Rhys factor is 11. That makes the band 0.27 eV wide at half its height in the cold, and 0.36 eV at 300 K. The two states' parabolas cross 1.9 eV up, which is the classical barrier to capture without light. Any error in HSE06's gap passes into these energies. Stiff modes rule the phonons' mean energy, so the Huang–Rhys factor is a lower bound. This isn't the light of a transition within Zr's own d or f shells, which wasn't calculated. In our tests in GaN, this method's emission peaks were 0.15 to 0.9 eV too low.", "Where Zr has a partly filled d or f shell, its levels are less sure, since r²SCAN misplaces such a shell. At a charge of −1 the extra electrons spread widely from each of the search's usual starting structures that settled in PBEsol, whose conduction band lies too low. So four distorted starting structures were relaxed again at a k-point where that band lies 0.66 eV higher. None gave a settled structure with those electrons localised in the gap. A DX centre isn't ruled out.", "With the Fermi level less than 1.69 eV above the valence-band top its energy is below zero, so it would form until it had pushed the Fermi level back.", "Only the nearest neighbours are listed, so longer bonds may be left out. HSE06 often makes so wide a gap too narrow, by a few tenths of an eV or, in the widest, by over 2 eV, so levels may lie further from one edge or both than is given, and one just inside the true gap may be missed. The edges' error also passes into the formation energies of charged states, and of those with a shallow or localised carrier.", "The remaining notes are on the crystal's structure and ground state.", "Learned potentials relaxed some other structures of this formula and put them higher, and DFT didn't calculate them, so one may still be lower."], "on_the_method": {"known_error": "Twenty donors' levels were 0.15 eV from measured ones on average, but the seven deeper than 0.1 eV were 0.4 off and the worst 1.4; formation energies were 0.5 eV off for Schottky and Frenkel pairs, nearly all in halides, and a like calculation of neutral oxygen vacancies was 0.8 eV off."}}, "run_times": {"this_property": ["Our DFT code, r²SCAN single point (28 atoms, 20 k-points): 20 s on 4 vCPUs (AMD EPYC).", "Our DFT code, HSE06 single point (28 atoms, 24 k-points): 3.9 min on 32 vCPUs (AMD EPYC).", "Our DFT code, r²SCAN single point with band energies (28 atoms, 32 k-points, bands at 4 k-points): 10 s on 16 vCPUs (AMD EPYC).", "Our DFT code, r²SCAN DFPT Γ-point phonons, permittivity and Born charges with their ground state (28 atoms, 24 k-points, further k-points of its own for the field's response): 3.6 min on 16 vCPUs (AMD EPYC).", "pydefect, finite-size charge corrections, 17 runs: 2 to 5 s each on 4 vCPUs, summing to 53 s.", "Its runs, timed or not, include those on the perfect crystal, and any on an element, but not those behind its hull of competing phases."]}}